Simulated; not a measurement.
{"formula": "NiCl2·2H2O", "space_group": "C2/m", "property": "refractive index and optical absorption", "method": {"name": "r²SCAN+U+rVV10 by independent particles, moved to HSE06's gap, without excitons, local fields, phonons or spin–orbit coupling", "program": "dft", "known_error": "We have no test on magnets, and in our tests on 54 other crystals with direct gaps over 1.2 eV, it missed the refractive index measured below the gap by 3% on average."}, "notes": ["In a magnet one shift for all transitions is crude, and those within an ion's own shell, which colour many such crystals, are missing. Local fields would lower the index and the absorption most for light polarised perpendicular to its chains.", "The onsets share the error of HSE06's gap. In our tests on 44 magnetic insulators of 3d metals, HSE06 missed the measured gap, mostly an edge of absorption, by 0.7 eV on average, and was usually too wide.", "The remaining notes are on the crystal's structure and ground state.", "In our tests on oxides of divalent Mn or Ni, the gap in r²SCAN with a U was mostly too narrow, by up to 1.8 eV.", "r²SCAN+U+rVV10 can choose the wrong magnetic order, or give one to a crystal that really has none."], "structure": {"cell": {"a": 7.004, "b": 8.559, "c": 3.481, "beta": 97.37}, "sites": [["Ni", "2a", 0, 0, 0], ["O", "4g", 0, 0.2362, 0], ["H", "8j", 0.0871, 0.3028, 0.1674], ["Cl", "4i", 0.241, 0, 0.5527]], "relaxed_in": "r²SCAN+U+rVV10 (U = 2.4 eV on Ni)", "starting_structure": "a calculated one from the Open Quantum Materials Database"}, "values": {"refractive_index_at_long_wavelengths": 1.71, "electronic_permittivity": 2.93, "refractive_index_at_589_nm": 1.74, "refractive_index_at_589_nm_by_polarisation": {"along b": 1.68, "at 37° from a": 1.73, "at 44° from c": 1.79}, "birefringence_at_long_wavelengths": 0.105, "birefringence_at_589_nm": 0.115, "abbe_number": 42, "onset_of_direct_absorption_at_1_per_μm_eV": 5.1, "onset_above_band_gap_eV": 0.68, "onset_of_direct_absorption_at_10_per_μm_eV": 5.28, "direct_absorption_at_589_nm_per_μm": 0, "efficiency_of_an_ideal_solar_cell_0.5_μm_thick_by_direct_absorption_percent": 0.0}, "measured": ["Measured: refractive index 1.723 (single crystal, at 589 nm, middle principal value, 293 K, immersion).", "Measured: refractive index 1.783 (single crystal, at 589 nm, greatest principal value, 293 K, immersion).", "Measured: refractive index 1.62 (single crystal, at 589 nm, least principal value, 293 K, immersion)."], "ground_state": {"method": "r²SCAN+U+rVV10", "program": "dft", "energy_above_hull_meV_per_atom": 3, "magnetic_order": "antiferromagnetic"}, "notes_on_the_results": {"notes": ["Every transition is moved up by 1.05 eV, which makes the least direct gap 4.69 eV, as in HSE06. The band gap in HSE06 is 4.42 eV, and without phonons nothing is absorbed between the two.", "The transition across r²SCAN+U+rVV10's least direct gap is forbidden or nearly so: its Kane energy 2|p|²/m is under 0.01 eV. No transition at that point up to 3.0 eV higher has a mean Kane energy of 1 eV.", "Direct absorption that is under 1 per μm, but can still matter in a thick piece, begins at the least direct gap of 4.69 eV.", "Some polarisation reaches 1 per μm at 5.06 eV, and at 5.16 eV all of them do, a spread of 0.10 eV. The first polarisation lies along b and the last at 18° from a, 90° apart.", "Up to 12 eV, the mean ε₂, smoothed by 0.1 eV, has peaks of 1.5 at 6.1 eV, 1.1 at 7.8 eV and 3.9 at 10.1 eV."]}, "run_times": {"this_property": ["HSE06 single point with band energies (18 atoms, 45 k-points, bands at 9 k-points, spin-polarised): 32 s on 16 vCPUs (Intel Xeon).", "r²SCAN+U+rVV10 single point with independent-particle optics (18 atoms, 192 k-points, 96-point k-mesh for the optics, 106 bands, k·p interpolation between the k-points, spin-polarised): 46 s on 16 vCPUs (Intel Xeon).", "r²SCAN+U+rVV10 single point with independent-particle optics (18 atoms, 192 k-points, 1 k-point for the optics, 40 empty bands, spin-polarised): 26 s on 16 vCPUs (Intel Xeon).", "Together these used 28 vCPU-minutes."]}}